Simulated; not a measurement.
{"formula": "NbVMn", "space_group": "Amm2", "property": "electric field gradients and quadrupole couplings", "method": {"name": "r²SCAN", "program": "dft", "known_error": "In our tests on 74 crystals, none a known magnet or with a U, 83 quadrupole couplings lay typically 10% from the measured ones, but small ones can be far off, and in four salts with nearly degenerate d orbitals Fe's Mössbauer splittings were mostly 1.6 to 3 times too large."}, "notes": ["The gradients are for atoms at rest. Vzz is the tensor's principal value of largest size. A coupling is the size of eQVzz/h, for the isotope's tabulated quadrupole moment Q (Stone, IAEA, INDC(NDS)-0833, 2021). A site's number counts its element's sites in the structure's order.", "The gradients are those of the magnetic state, whose order, uneven filling of the orbitals or slight distortion can give a site a gradient or an asymmetry that the structure's symmetry forbids. Where it makes a site's atoms differ, the largest is given. An NQR line leaves out the hyperfine field of that order, which would split it.", "The remaining notes are on the crystal's structure and ground state.", "r²SCAN can give a metal moments that are too large, or that the real one lacks, and can choose the wrong order."], "caution": "Some of these results are doubtful; see the notes after them.", "structure": {"cell": {"a": 8.132, "b": 5.025, "c": 8.574}, "sites": [["Nb", "4c", 0.1888, 0, 0], ["Nb", "4c", 0.3105, 0, 0.3296], ["V", "2a", 0, 0, 0.4989], ["V", "2b", 0.5, 0, 0.8421], ["V", "4d", 0, 0.2475, 0.2516], ["Mn", "4c", 0.2565, 0, 0.6648], ["Mn", "4e", 0.5, 0.2458, 0.0818]], "relaxed_in": "r²SCAN", "starting_structure": "a guess, made by putting other elements into another crystal's structure, and relaxing or resizing it with learned potentials"}, "values": {"sites": {"Nb1": {"Vzz_1e21_V_per_m2": 0.73, "asymmetry": 0.63, "Vzz_axis": "along b", "isotope": "93Nb", "quadrupole_coupling_size_MHz": 5.68, "highest_NQR_line_MHz": 0.916}, "Nb2": {"Vzz_1e21_V_per_m2": -2.28, "asymmetry": 0.41, "Vzz_axis": "towards a neighbouring Nb", "isotope": "93Nb", "quadrupole_coupling_size_MHz": 17.6, "highest_NQR_line_MHz": 2.9}, "V1": {"Vzz_1e21_V_per_m2": -1.84, "asymmetry": 0.72, "isotope": "51V", "quadrupole_coupling_size_MHz": 2.31, "highest_NQR_line_MHz": 0.468}, "V2": {"Vzz_1e21_V_per_m2": 1.26, "asymmetry": 0.44, "isotope": "51V", "quadrupole_coupling_size_MHz": 1.58, "highest_NQR_line_MHz": 0.332}, "V3": {"Vzz_1e21_V_per_m2": -1.63, "asymmetry": 0.85, "isotope": "51V", "quadrupole_coupling_size_MHz": 2.05, "highest_NQR_line_MHz": 0.405}, "Mn1": {"Vzz_1e21_V_per_m2": -1.98, "asymmetry": 0.13, "isotope": "55Mn", "quadrupole_coupling_size_MHz": 15.8, "highest_NQR_line_MHz": 4.72}, "Mn2": {"Vzz_1e21_V_per_m2": 1.49, "asymmetry": 0.82, "isotope": "55Mn", "quadrupole_coupling_size_MHz": 11.9, "highest_NQR_line_MHz": 3.25}}}, "ground_state": {"method": "r²SCAN", "program": "dft", "energy_above_hull_meV_per_atom": 82, "magnetic_order": "antiferromagnetic", "kind_of_order_is_decided_in_this_method": false}, "notes_on_the_results": {"notes": ["By Löwdin's projections, Nb1's d orbitals hold 4.37 electrons, and dxy + dx²−y² − (dxz + dyz)/2 − dz² is +0.02, with z along the axis of Vzz; Nb2's d orbitals hold 4.41 electrons, and dxy + dx²−y² − (dxz + dyz)/2 − dz² is −0.05, with z along the axis of Vzz. These counts move charge from anions to cations, so they compare only between sites with like neighbours, and to about 0.03 electron. A positive imbalance makes Vzz more positive, but uneven p orbitals, which aren't counted, often outweigh it.", "At V1, V2, V3, Mn1 and Mn2, a coarser mesh of k-points may change the gradient by up to a quarter, or by 0.04 × 10²¹ V/m² where it is small.", "Where the asymmetry is near 1, Vzz's sign and axis say little.", "The remaining notes are on the crystal's structure and ground state.", "Another structure of this formula, one built by analogy with a form of NbVCr, in space group Imma, lies 34 meV per atom below the crystal.", "The magnetic order is undecided, since the lowest states are too close to rank with confidence.", "Against the structure on which the magnetic orders were first compared, the lowest one's relaxation shifts atoms by up to 0.11 Å."]}, "run_times": {"this_property": ["r²SCAN single point with electric field gradients, 2 runs (24 atoms, spin-polarised): 1.8 min (240 k-points) and 3.3 min (540 k-points) on 16 vCPUs (AMD EPYC).", "r²SCAN single point (24 atoms, 240 k-points, spin-polarised): 2.1 min on 16 vCPUs (AMD EPYC).", "Together these used 1.9 vCPU-hours."]}}